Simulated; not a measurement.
{"formula": "Tl9SmTe6", "space_group": "I4/m", "property": "effective masses", "method": {"name": "r²SCAN+rVV10 without spin–orbit coupling or phonons, as the bare bands' conductivity masses, averaged over each edge's carriers at 300 K", "program": "Our DFT code and BoltzTraP2 26.3.1", "known_error": "We have no test with 4f electrons in the core, and in our tests on two lead chalcogenides, of whose gaps spin–orbit coupling takes much, masses without it were about four times the measured ones or more."}, "notes": ["A carrier's mass is the harmonic mean over directions.", "The distance to the next band is the least at one k-point, among the states within 0.1 eV of the edge.", "Spin–orbit coupling on its heavy atoms can change the masses markedly.", "Real 4f levels, which are left out, can lie within the gap, and then take the place of a band edge.", "Coordinates of k are in the reciprocal axes of the conventional cell.", "The remaining notes are on the crystal's structure and ground state.", "Sm is calculated as trivalent, with its 4f electrons held in the core, so their moment and levels are left out. Its PAW file is pslibrary's, regenerated with an added f projector that was set by agreement with VASP.", "Sm's empty 4f level may really lie below the conduction band, and narrow the gap.", "Without spin–orbit coupling, a narrow gap in r²SCAN+rVV10 of a compound of Sb, Te, Hg or Tl can be too wide as well as too narrow.", "With spin–orbit coupling a gap in r²SCAN+rVV10 is usually too narrow, so it needn't be nearer the real one than the gap without.", "The ground state's values with spin–orbit coupling are our DFT code's without it, plus the changes that VASP finds in r²SCAN, since our DFT code can't add it with our PAW files that hold 4f electrons in the core."], "caution": "Some of these results are doubtful; see the notes after them.", "structure": {"cell": {"a": 8.895, "c": 13.179}, "sites": [["Tl", "2a", 0, 0, 0], ["Tl", "16i", 0.1382, 0.3445, 0.1602], ["Sm", "2b", 0, 0, 0.5], ["Te", "4e", 0, 0, 0.2626], ["Te", "8h", 0.1748, 0.6511, 0]], "relaxed_in": "r²SCAN+rVV10", "starting_structure": "a calculated one from the Materials Project"}, "values": {"electron_mass_mₑ": 0.22, "electron_masses_by_direction_mₑ": {"in the ab plane": 0.28, "along c": 0.15}, "electron_density_of_states_mass_mₑ": 0.37, "effective_density_of_conduction_states_at_300_K_per_cm3": 5.7e+18, "conduction_bottom_at": "near k = (0, 0, 0.39)", "distance_to_the_next_conduction_band_eV": 0.46, "hole_mass_mₑ": 0.35, "hole_masses_by_direction_mₑ": {"in the ab plane": 0.38, "along c": 0.31}, "hole_density_of_states_mass_mₑ": 0.35, "effective_density_of_valence_states_at_300_K_per_cm3": 5.1e+18, "valence_top_at": "Γ", "distance_to_the_next_valence_band_eV": 0.6}, "ground_state": {"method": "r²SCAN+rVV10", "program": "our DFT code", "energy_above_hull_meV_per_atom": 0, "magnetic_order_without_4f_moments": "none"}, "notes_on_the_results": {"notes": ["Spin–orbit coupling, which is left out, may take much of so narrow a gap or invert it, which would make these masses false.", "The remaining notes are on the crystal's structure and ground state.", "The ground state's band edges weren't searched for again with spin–orbit coupling, so its gap with that may be too wide."]}, "run_times": {"this_property": ["Our DFT code, r²SCAN+rVV10 single point with band energies, 6 runs (16 atoms, 4×4×4 k-mesh): from 11 s (bands at 21 k-points) to 43 s (bands at 259 k-points) on 16 vCPUs (AMD EPYC), summing to 3.3 min.", "Our DFT code, r²SCAN+rVV10 single point with band energies (16 atoms, 4×4×4 k-mesh, bands at 1 k-point): 18 s on 4 vCPUs (AMD EPYC).", "BoltzTraP2, band interpolation and Boltzmann transport (16 atoms, 4 bands, 664 irreducible k-points): 13 s on 4 vCPUs (AMD EPYC).", "Together these used 55 vCPU-minutes."]}}